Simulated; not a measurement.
{"formula": "V6WMo3", "space_group": "P2_1/m", "property": "electric field gradients and quadrupole couplings", "method": {"name": "r²SCAN", "program": "dft", "known_error": "In our tests on 74 crystals, none a known magnet or with a U, 83 quadrupole couplings lay typically 10% from the measured ones, but small ones can be far off, and in four salts with nearly degenerate d orbitals Fe's Mössbauer splittings were mostly 1.6 to 3 times too large."}, "notes": ["The gradients are for atoms at rest. Vzz is the tensor's principal value of largest size. A coupling is the size of eQVzz/h, for the isotope's tabulated quadrupole moment Q (Stone, IAEA, INDC(NDS)-0833, 2021). A site's number counts its element's sites in the structure's order.", "Spin–orbit coupling is left out, which can move the gradients at and beside W. In our tests it moved some heavy elements' by next to nothing, and Bi's in Bi₂Se₃ by over half.", "We haven't compared a gradient at W with measurement, so the known error doesn't cover it.", "The gradients are those of the magnetic state, whose order, uneven filling of the orbitals or slight distortion can give a site a gradient or an asymmetry that the structure's symmetry forbids. Where it makes a site's atoms differ, the largest is given. An NQR line leaves out the hyperfine field of that order, which would split it.", "The remaining notes are on the crystal's structure and ground state.", "r²SCAN can give a metal moments that are too large, or that the real one lacks, and can choose the wrong order."], "caution": "Some of these results are doubtful; see the notes after them.", "values": {"sites": {"V1": {"Vzz_1e21_V_per_m2": 0.36, "asymmetry": 0.54, "Vzz_axis": "along its bonds to Mo and V", "isotope": "51V", "quadrupole_coupling_size_MHz": 0.451, "highest_NQR_line_MHz": 0.094}, "V2": {"Vzz_1e21_V_per_m2": 0.55, "asymmetry": 0.16, "Vzz_axis": "along its bonds to Mo and V", "isotope": "51V", "quadrupole_coupling_size_MHz": 0.687, "highest_NQR_line_MHz": 0.147}, "V3": {"Vzz_1e21_V_per_m2": -0.14, "asymmetry": 0.56, "Vzz_axis": "along b", "isotope": "51V", "quadrupole_coupling_size_MHz": 0.182, "highest_NQR_line_MHz": 0.038}, "V4": {"Vzz_1e21_V_per_m2": -0.53, "asymmetry": 0.21, "Vzz_axis": "at 45° to its shortest bond (to Mo)", "isotope": "51V", "quadrupole_coupling_size_MHz": 0.669, "highest_NQR_line_MHz": 0.143}, "V5": {"Vzz_1e21_V_per_m2": 0.57, "asymmetry": 0.84, "Vzz_axis": "along its bonds to Mo and V", "isotope": "51V", "quadrupole_coupling_size_MHz": 0.713, "highest_NQR_line_MHz": 0.141}, "V6": {"Vzz_1e21_V_per_m2": -0.61, "asymmetry": 0.54, "Vzz_axis": "along its bonds to Mo and W", "isotope": "51V", "quadrupole_coupling_size_MHz": 0.766, "highest_NQR_line_MHz": 0.159}, "W": {"Vzz_1e21_V_per_m2": 2.82, "asymmetry": 0.13}, "Mo1": {"Vzz_1e21_V_per_m2": -1.09, "asymmetry": 0.78, "isotope": "95Mo", "quadrupole_coupling_size_MHz": 0.577, "highest_NQR_line_MHz": 0.158}, "Mo2": {"Vzz_1e21_V_per_m2": 0.3, "asymmetry": 0.51, "isotope": "95Mo", "quadrupole_coupling_size_MHz": 0.159, "highest_NQR_line_MHz": 0.045}, "Mo3": {"Vzz_1e21_V_per_m2": -1.29, "asymmetry": 0.58, "isotope": "95Mo", "quadrupole_coupling_size_MHz": 0.684, "highest_NQR_line_MHz": 0.194}}}, "structure": {"cell": {"a": 7.472, "b": 4.301, "c": 9.157, "beta": 105.77}, "sites": [["V", "2e", 0.0502, 0.25, 0.4005], ["V", "2e", 0.2487, 0.25, -0.001], ["V", "2e", 0.3517, 0.25, 0.2978], ["V", "2e", 0.4496, 0.25, 0.5993], ["V", "2e", 0.6518, 0.25, 0.2016], ["V", "2e", 0.8501, 0.25, 0.7997], ["W", "2e", 0.551, 0.25, 0.8981], ["Mo", "2e", 0.1504, 0.25, 0.698], ["Mo", "2e", 0.7445, 0.25, 0.5031], ["Mo", "2e", 0.953, 0.25, 0.1022]], "relaxed_in": "r²SCAN", "starting_structure": "a calculated one from the Alexandria database"}, "ground_state": {"method": "r²SCAN", "program": "dft", "energy_above_hull_meV_per_atom": 9, "magnetic_order": "ferromagnetic"}, "notes_on_the_results": {"notes": ["At V3, a coarser mesh of k-points changes the gradient by 10%.", "By Löwdin's projections, V2's d orbitals hold 3.95 electrons, and dxy + dx²−y² − (dxz + dyz)/2 − dz² is +0.01, with z along the axis of Vzz; V5's d orbitals hold 3.95 electrons, and dxy + dx²−y² − (dxz + dyz)/2 − dz² is −0.01, with z along the axis of Vzz; V6's d orbitals hold 3.96 electrons, and dxy + dx²−y² − (dxz + dyz)/2 − dz² is −0.02, with z along the axis of Vzz. These counts move charge from anions to cations, so they compare only between sites with like neighbours, and to about 0.03 electron. A positive imbalance makes Vzz more positive, but uneven p orbitals, which aren't counted, often outweigh it.", "At W, Mo1, Mo2 and Mo3, a coarser mesh of k-points may change the gradient by up to a quarter, or by 0.04 × 10²¹ V/m² where it is small.", "Where the asymmetry is near 1, Vzz's sign and axis say little."]}, "run_times": {"this_property": ["r²SCAN single point with electric field gradients, 2 runs (20 atoms, spin-polarised): 2.6 min (320 k-points) and 5.8 min (672 k-points) on 16 vCPUs.", "r²SCAN single point (20 atoms, 400 k-points, spin-polarised): 5.5 min on 16 vCPUs (AMD EPYC).", "Together these used 3.7 vCPU-hours."]}}